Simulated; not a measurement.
{"formula": "Cd2ZnTeO6", "space_group": "R3", "property": "spin–orbit splittings at the band edges", "method": {"name": "r²SCAN with spin–orbit coupling", "program": "dft", "known_error": "In our tests on 11 semiconductors with no atom heavier than tellurium, r²SCAN's split-off energies were typically 5% under the measured ones (in Carrier and Wei, arXiv:cond-mat/0403409), while its gaps are usually too narrow, and its spin splittings have had only one test against measurement (Sakano et al., arXiv:1205.3005)."}, "notes": ["The bands, and so the gap, were made self-consistent with spin–orbit coupling, with no atom moved.", "Coordinates of k are in the reciprocal axes of the conventional cell.", "The remaining notes are on the crystal's structure and ground state.", "The gap of an oxide of Zn, Cd, In or tetravalent Sn in r²SCAN is often half the real one."], "structure": {"cell": {"a": 5.463, "c": 13.678}, "sites": [["Cd", "3a", 0, 0, 0], ["Cd", "3a", 0, 0, 0.497], ["Zn", "3a", 0, 0, 0.2352], ["Te", "3a", 0, 0, 0.7282], ["O", "9b", 0.0102, 0.4049, 0.4706], ["O", "9b", 0.0775, 0.7172, 0.3086]], "relaxed_in": "r²SCAN", "starting_structure": "a calculated one from the Alexandria database"}, "values": {"r²SCAN_gap_without_the_coupling_eV": 1.58, "r²SCAN_gap_with_the_coupling_eV": 1.58, "valence_top_at": "near k = (0, 0, 0.25)", "conduction_bottom_at": "Γ", "valence_spin_splitting_meV": 16, "conduction_spin_splitting_meV": 0, "conduction_spin_splitting_coefficient_α_eV_Å": "under 0.05"}, "ground_state": {"method": "r²SCAN", "program": "dft", "energy_above_hull_meV_per_atom": 41, "magnetic_order": "none"}, "notes_on_the_results": {"notes": ["Without the coupling, neither edge is a threefold level that lies clear of the other bands, so no split-off energy is given.", "Spins at the valence edge: the band's two branches lie 16 meV apart. The edge lies 0.115 Å⁻¹ from Γ, where time reversal makes them meet, and 18 meV higher than the band there. That is more than the splitting, so the edge has been moved by something else, and no linear coefficient describes it. Close to Γ the band's branches part by 2αk, with α of 0.28 eV Å along [0 0 1] and next to nothing across it, which doesn't count as the edge's.", "Spins at the conduction edge: the band's two branches lie within 1 meV of each other. Near Γ they have no splitting that is linear in k, or one with a coefficient under 0.05 eV Å. The fit gives about 0.012, which is too small to be resolved here."]}, "run_times": {"this_property": ["r²SCAN+SOC single point with band energies (10 atoms, 98 k-points, with a search for the band edges over many further k-points): 25 s on 16 vCPUs (Intel Xeon)."]}}